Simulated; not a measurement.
{"formula": "EuCu2", "space_group": "Imma", "property": "magnetic ordering temperature, exchange couplings and magnons", "method": {"name": "r²SCAN+U (U = 5.4 eV on Eu) linear response, with a classical Monte Carlo", "program": "The DFT code and UppASD 6.0.2"}, "notes": ["These values belong to the calculated collinear order, which may well not be the real one, and another order would have others.", "The spins are turned slightly, with all the electrons free to relax, and the energy is mapped on E = −Σ J e·e over pairs of unit vectors, so a positive J favours parallel spins.", "The model leaves out anisotropy, which can hold a collinear order against a small gain.", "The Curie–Weiss temperature is much rougher than an ordering temperature, and can have the wrong sign where couplings compete.", "A coupling's neighbours are the number of such pairs that an atom of its first site has, on average.", "The remaining notes are on the crystal's structure and ground state.", "r²SCAN puts Eu's filled 4f levels too high, which narrows the gap of a compound of divalent Eu or closes it, and its volume can be 5% too small.", "r²SCAN can choose the wrong magnetic order in a metal."], "caution": "Some of these results are doubtful; see the notes after them.", "values": {"curie_temperature_K": null, "mean_field_temperature_K": null, "curie_weiss_temperature_K": 27, "model_keeps_the_order": false, "magnon_bandwidth_meV": null, "mean_spins_with_what_they_induce_μB": {"Eu": 7.19}, "chief_couplings": [{"pair": "Eu–Eu", "distance_Å": 3.63, "neighbours": 2, "J_meV": 1.57}, {"pair": "Eu–Eu", "distance_Å": 3.68, "neighbours": 2, "J_meV": 3.39}, {"pair": "Eu–Eu", "distance_Å": 4.38, "neighbours": 2, "J_meV": -0.97}, {"pair": "Eu–Eu", "distance_Å": 4.9, "neighbours": 2, "J_meV": -1.17}, {"pair": "Eu–Eu", "distance_Å": 5.56, "neighbours": 8, "J_meV": 0.34}, {"pair": "Eu–Eu", "distance_Å": 5.69, "neighbours": 4, "J_meV": 0.38}, {"pair": "Eu–Eu", "distance_Å": 8.76, "neighbours": 2, "J_meV": -0.54}]}, "structure": {"cell": {"a": 4.38, "b": 7.109, "c": 7.352}, "sites": [["Eu", "4e", 0, 0.25, 0.0485], ["Cu", "8h", 0, 0.0634, 0.6634]], "relaxed_in": "r²SCAN", "starting_structure": "a calculated one from the Materials Project"}, "ground_state": {"method": "r²SCAN", "program": "dft", "energy_above_hull_meV_per_atom": 2, "magnetic_order": "ferromagnetic"}, "notes_on_the_results": {"notes": ["Europium's couplings are weak, so they can be sensitive to the PAW data, to the U, and to the orbitals on which that acts, which here are orthogonalised pseudo-atomic ones.", "In this calculation it is a metal.", "All of one atom's couplings add up to: Eu +6.94 meV. The model fades them out between 12 and 24 Å, and each sum is of the faded ones, though the chief couplings are given whole. Couplings that aren't listed change these sums markedly.", "Cooled in UppASD, the model ends in a spiral with a period of about 16 Å, 2.3 meV per spin below this order. That gain is 39.4% of the cooled state's energy. In that state the Eu–Eu pairs at 4.90 Å that are parallel in this order have a mean cosine of −0.16, and the Eu–Eu pairs at 8.33 Å that are parallel in this order have a mean cosine of −0.18.", "In a classical Monte Carlo (UppASD) the cooled state orders at 26 K, against 44 K in mean field. Since that state isn't the collinear order that was calculated, neither of its temperatures is given as a value. Couplings from small turns may not hold so far from the calculated order, so they suggest only that turning some spins would lower it.", "The response is on a k-mesh of 1,152 points, with a smearing of 0.1 eV.", "A metal's distant couplings converge slowly. In our test on 142 metals of up to 16 atoms, by the force theorem, a k-mesh 1.5 times as fine, with the couplings faded out by 36 Å, changed the mean-field temperature by a median 1%. It changed those stiffnesses and magnon speeds that we would give as values by a median 3%, and one in ten by over 14%, and it reversed the order's stability against small turns in 9 of the metals."]}, "run_times": {"this_property": ["r²SCAN+U single point (6 atoms, 144 k-points, spin-polarised, light settings): 8 s on 4 vCPUs (AMD EPYC).", "r²SCAN+U single point with exchange couplings (6 atoms, 1,152 k-points, spin-polarised): 16 min on 16 vCPUs (Intel Xeon).", "UppASD, classical Heisenberg Monte Carlo temperature scan with the model's ground state (2 spins and 1,024 couplings per cell, supercells of some thousands of spins): 10 min on 2 vCPUs (Intel Xeon).", "Together these used 4.6 vCPU-hours."]}}